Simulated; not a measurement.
{"formula": "Ti3Ir", "space_group": "Immm", "property": "Mössbauer parameters", "of": {"nucleus": "193Ir"}, "method": {"name": "r²SCAN", "program": "dft", "known_error": "These runs use the DFT code's usual PAW data, as the ground state did."}, "notes": ["The hyperfine field rests on the calculated magnetic order, leaves out its orbital and dipolar parts, which can be as large, and isn't given as a value. It has hardly been tested at this nucleus, and may be several times off.", "Spin–orbit coupling is left out, which can move the gradients at and beside Ir. In our tests it moved some heavy elements' by next to nothing, and Bi's in Bi₂Se₃ by over half.", "The gradients are those of the magnetic state, whose order, uneven filling of the orbitals or slight distortion can give a site a gradient or an asymmetry that the structure's symmetry forbids."], "caution": "The crystal's structure or ground state is in some doubt; see the notes after the results.", "structure": {"cell": {"a": 3.083, "b": 4.425, "c": 9.148}, "sites": [["Ti", "2a", 0, 0, 0], ["Ti", "4j", 0.5, 0, 0.2619], ["Ir", "2c", 0.5, 0.5, 0]], "relaxed_in": "r²SCAN", "starting_structure": "a calculated one from the Alexandria database"}, "values": {"sites": {"Ir": {"isomer_shift_mm_per_s": 1.73, "quadrupole_splitting_mm_per_s": 3.11, "Vzz_1e21_V_per_m2": 20.0, "asymmetry": 0.22, "Vzz_axis": "along a", "contact_hyperfine_field_T": null}}}, "ground_state": {"method": "r²SCAN", "program": "dft", "energy_above_hull_meV_per_atom": 5, "magnetic_order": "antiferromagnetic", "kind_of_order_is_decided_in_this_method": false}, "notes_on_the_results": {"notes": ["The parameters are for atoms at rest. Velocities are for the γ ray of 73 keV. The splitting has the sign of eQVzz, for the ground level's tabulated quadrupole moment Q of +751 mb (Stone, IAEA, INDC(NDS)-0833, 2021).", "At Ir the calculation gives a contact hyperfine field of zero.", "By Löwdin's projections in the DFT code, Ir's d orbitals hold 7.98 electrons, and dxy + dx²−y² − (dxz + dyz)/2 − dz² is +0.05, with z along the axis of Vzz. These counts move charge from anions to cations, so they compare only between sites with like neighbours, and to about 0.03 electron. A positive imbalance makes Vzz more positive, but uneven p orbitals, which aren't counted, often outweigh it.", "The isomer shift is against Ir metal, from the density at the nucleus by a straight line that is fitted to the measured shifts of 7 sites. So few sites make the known error itself unsure, and five of them are complex ions, which we calculated in salts of our own choice.", "The remaining notes are on the crystal's structure and ground state.", "The crystal lies 5 meV per atom above another structure of this formula, a measured one (COD 1537950) in space group Pm-3n.", "The magnetic order is undecided, since the lowest states are too close to rank with confidence. Only some starts reach its moments, and DFT often gives such a metal moments that the real one lacks, so this one's may not be real."]}, "run_times": {"this_property": ["r²SCAN single point with electric field gradients (8 atoms, 3,600 k-points, spin-polarised): 6.5 min on 16 vCPUs (Intel Xeon).", "r²SCAN single point with electric field gradients on a coarser k-mesh as a check (8 atoms, 1,470 k-points, spin-polarised): 65 s on 16 vCPUs (Intel Xeon).", "r²SCAN single point (8 atoms, 2,048 k-points, spin-polarised): 1.7 min on 16 vCPUs (AMD EPYC).", "Together these used 2.5 vCPU-hours."]}}